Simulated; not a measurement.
{"formula": "CaFeSi2O6", "space_group": "C2/c", "property": "the elastic constants, and the bulk, shear and Young's moduli", "method": {"name": "small strains, starting from the crystal as relaxed in r²SCAN+D3", "program": "our DFT code", "run_in": "r²SCAN+D3", "as_run": ["Our DFT code strained the relaxed crystal, in r²SCAN+D3."], "by_quantity": ["bulk modulus: r²SCAN+D3, Hill's mean"], "in_general": "The cell is strained slightly along each independent direction, its atoms are relaxed, and the elastic constants are read from the stresses, in the ground state's own method and magnetic order. The moduli are Hill's means for a dense polycrystal at 0 K. They say how a perfect crystal gives at first, and nothing of when it yields or breaks. Our DFT code, VASP or ABINIT gives the forces and stresses, and our own scripts fit the constants to them. Outside our DFT code they also relax the atoms, and they correct VASP's stress for its cutoff."}, "notes": ["Our DFT code strained the relaxed crystal, in r²SCAN+D3."], "values": {"bulk_modulus_in_GPa": 123, "shear_modulus_in_GPa": 58, "Young's_modulus_in_GPa": 151}, "structure": {"cell": {"a": 9.819, "b": 8.946, "c": 5.213, "beta": 104.22}, "sites": [["Ca", "4e", 0, 0.1989, 0.25], ["Fe", "4e", 0, 0.5889, 0.25], ["Si", "8f", 0.2115, 0.0938, 0.7679], ["O", "8f", 0.1203, 0.408, 0.154], ["O", "8f", 0.1359, 0.2485, 0.6753], ["O", "8f", 0.149, 0.0216, 0.0106]], "relaxed_in": "r²SCAN+D3", "starting_structure": "a measured one from the Crystallography Open Database"}, "notes_on_the_results": {"notes": ["Elastic constants in GPa (atoms relaxed under strains of about 1%, x along a and y in the plane of a and b, averaged over magnetic domains): C₁₁ = 226, C₁₂ = 95.9, C₁₃ = 73.2, C₂₂ = 180, C₂₃ = 68.4, C₃₃ = 265, C₄₄ = 65.5, C₅₅ = 48.5, C₆₆ = 46.5, C₁₅ = 14.7, C₂₅ = 12.5, C₃₅ = 25.5, C₄₆ = −7.1.", "A polycrystal, by Hill's mean: bulk modulus 123 GPa, shear modulus 58.5 GPa, Young's modulus 151 GPa, Poisson's ratio 0.30."]}, "run_times": {"this_calculation": ["Our DFT code, r²SCAN+D3 relaxation in a fixed cell for the elastic constants, 13 runs (40 atoms, 48 k-points, spin-polarised): from 74 s (3 steps) to 5.9 min (8 steps) on 16 vCPUs, summing to 47 min."]}}